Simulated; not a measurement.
{"formula": "CuCdCr4O8", "space_group": "I-4m2", "property": "electric field gradients and quadrupole couplings", "method": {"name": "r²SCAN+U (U = 3 eV on Cu and 1 eV on Cr)", "program": "dft", "known_error": "In our tests on 74 crystals, none a known magnet or with a U, 83 quadrupole couplings lay typically 10% from the measured ones, but small ones can be far off, and in four salts with nearly degenerate d orbitals Fe's Mössbauer splittings were mostly 1.6 to 3 times too large."}, "notes": ["The gradients are for atoms at rest. Vzz is the tensor's principal value of largest size. A coupling is the size of eQVzz/h, for the isotope's tabulated quadrupole moment Q (Stone, IAEA, INDC(NDS)-0833, 2021). A site's number counts its element's sites in the structure's order.", "The gradients are those of the magnetic state, whose order, uneven filling of the orbitals or slight distortion can give a site a gradient or an asymmetry that the structure's symmetry forbids. Where it makes a site's atoms differ, the largest is given. An NQR line leaves out the hyperfine field of that order, which would split it.", "The remaining notes are on the crystal's structure and ground state.", "In our tests on ten oxides and oxychlorides of divalent Cu, the gap in r²SCAN with a U missed measured ones by 0.4 eV on average, and was from 1.0 too narrow to 0.4 too wide.", "r²SCAN+U can choose the wrong magnetic order, or give one to a crystal that really has none.", "With a U, an order of the d orbitals can distort a crystal far more than it really does."], "caution": "The crystal's structure or ground state is in some doubt; see the notes after the results.", "structure": {"cell": {"a": 6.083, "c": 8.19}, "sites": [["Cu", "2a", 0, 0, 0], ["Cd", "2c", 0, 0.5, 0.25], ["Cr", "8i", 0.2512, 0, 0.3745], ["O", "8i", 0.2074, 0, 0.6121], ["O", "8i", 0.2825, 0, 0.1267]], "relaxed_in": "r²SCAN+U (U = 3 eV on Cu and 1 eV on Cr)", "starting_structure": "a calculated one from the Alexandria database"}, "values": {"sites": {"Cu": {"Vzz_1e21_V_per_m2": -21.9, "asymmetry": 0.0, "Vzz_axis": "along c", "isotope": "63Cu", "quadrupole_coupling_size_MHz": 116, "highest_NQR_line_MHz": 58.2}, "Cd": {"Vzz_1e21_V_per_m2": 4.21, "asymmetry": 0.0}, "Cr": {"Vzz_1e21_V_per_m2": -1.77, "asymmetry": 0.3, "isotope": "53Cr", "quadrupole_coupling_size_MHz": 6.4, "highest_NQR_line_MHz": 3.25}, "O1": {"Vzz_1e21_V_per_m2": -0.31, "asymmetry": 0.11, "isotope": "17O", "quadrupole_coupling_size_MHz": 0.194, "highest_NQR_line_MHz": 0.058}, "O2": {"Vzz_1e21_V_per_m2": 2.75, "asymmetry": 0.11, "isotope": "17O", "quadrupole_coupling_size_MHz": 1.7, "highest_NQR_line_MHz": 0.509}}}, "ground_state": {"method": "r²SCAN+U", "program": "dft", "energy_above_hull_meV_per_atom": 16, "magnetic_order": "antiferromagnetic"}, "notes_on_the_results": {"notes": ["By Löwdin's projections, Cu's d orbitals hold 9.33 electrons, and dxy + dx²−y² − (dxz + dyz)/2 − dz² is −0.61, with z along the axis of Vzz. These counts move charge from anions to cations, so they compare only between sites with like neighbours, and to about 0.03 electron. A positive imbalance makes Vzz more positive, but uneven p orbitals, which aren't counted, often outweigh it.", "The remaining notes are on the crystal's structure and ground state.", "The crystal's relaxation began in space group F-43m with 14 atoms in the primitive cell, and didn't keep that symmetry.", "The electrons with a U may settle in several states, and this is the lowest that a search found in this cell."]}, "run_times": {"this_property": ["r²SCAN+U single point with electric field gradients (28 atoms, 144 k-points, spin-polarised): 1.8 min on 16 vCPUs (Intel Xeon).", "r²SCAN+U single point (28 atoms, 144 k-points, spin-polarised): 2.5 min on 16 vCPUs (Intel Xeon).", "Together these used 69 vCPU-minutes."]}}